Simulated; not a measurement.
{"formula": "Ba6IrAg2Au", "space_group": "P2_1/c", "property": "relaxed structure and formation energy", "method": {"name": "r²SCAN", "program": "our DFT code", "known_error": "On alloys and other crystals with few anions or none in our tests, it missed measured formation enthalpies by 0.05 eV per atom and volumes by 1.5% on average. Its competing phases and elements may have used any of our builds. Put on one zero, their energies agreed within 0.13 meV per atom in nine of ten, but about one magnetic run in fifty ended in another state."}, "notes": ["A learned potential took the relaxation's first steps, and DFT finished it. No distortion of lower symmetry was looked for, except any that an order of spins or orbitals brings, so the crystal may be unstable against one.", "The values with spin–orbit coupling rest on a further run, with no atom moved. All the others leave it out. In our tests on six compounds, our DFT code and VASP differed by 0.01 eV per atom on average in the coupling's effect on the formation energy.", "The hull is built from a list of measured and predicted phases of these elements, in the same method. Most of those were relaxed by a learned potential and then loosely by DFT, which in a few left the potential's cell as it was.", "In our tests the cohesive energies of 22 transition metals missed by 0.4 eV per atom on average, and a compound carries its elements' errors in proportion.", "The states at the Fermi level are averaged over about 0.1 eV.", "A label such as Ba1 counts that element's sites, in the structure's order.", "The formation energy is relative to bcc Ba, fcc Ir, fcc Ag and fcc Au.", "Our list of phases has no other structure of this formula, so none was compared."], "structure": {"cell": {"a": 7.953, "b": 8.794, "c": 14.075, "beta": 123.03}, "sites": [["Ba", "4e", 0.1053, 0.0407, 0.2401], ["Ba", "4e", 0.231, 0.6975, 0.0659], ["Ba", "4e", 0.3738, 0.1731, 0.0615], ["Ir", "2a", 0, 0, 0], ["Ag", "4e", 0.3024, 0.1044, 0.7544], ["Au", "2d", 0.5, 0, 0.5]], "relaxed_in": "r²SCAN", "before_relaxation": {"source": "a calculated one from the Alexandria database", "space_group": "P2_1/c", "cell": {"a": 7.987, "b": 8.907, "c": 14.165, "beta": 122.8}, "sites": [["Ba", "4e", 0.1027, 0.0411, 0.2411], ["Ba", "4e", 0.2282, 0.6963, 0.0661], ["Ba", "4e", 0.3778, 0.1728, 0.0614], ["Ir", "2a", 0, 0, 0], ["Ag", "4e", 0.3059, 0.1072, 0.7543], ["Au", "2d", 0.5, 0, 0.5]]}}, "values": {"formation_energy_eV_per_atom": -0.338, "energy_above_hull_meV_per_atom": 19, "cohesive_energy_eV_per_atom": 3.19, "band_gap_eV": 0.0, "states_at_fermi_level_per_eV_per_atom": 0.58, "unenhanced_sommerfeld_coefficient_mJ_per_K2_per_mol_of_atoms": 1.36, "density_g_per_cm3": 5.75, "volume_Å3_per_atom": 41.26, "magnetic_order": "none", "formation_energy_with_spin_orbit_eV_per_atom": -0.321, "band_gap_with_spin_orbit_eV": 0.0, "states_at_fermi_level_with_spin_orbit_per_eV_per_atom": 0.59, "dimensions_of_bonding": 3, "is_polar": false, "nearest_neighbours_Å": {"Ba–Ir": 3.02, "Ba–Au": 3.26, "Ba–Ag": 3.45}, "neighbours": {"Ba1": "1 Ir at 3.03 Å, 1 Au at 3.29 Å and 2 Ag at 3.45 and 3.52 Å", "Ba2": "1 Ir at 3.07 Å, 1 Au at 3.26 Å, 3 Ag (1 at 3.57, 1 at 3.60 and 1 at 4.26 Å) and 6 Ba at 4.27 to 4.53 Å", "Ba3": "1 Ir at 3.02 Å, 1 Au at 3.31 Å and 3 Ag (1 at 3.47, 1 at 3.63 and 1 at 4.09 Å)", "Ir": "6 Ba (2 at 3.02, 2 at 3.03 and 2 at 3.07 Å) [octahedron]", "Ag": "8 Ba (6 at 3.45 to 3.63 and 2 at 4.09 to 4.26 Å)", "Au": "6 Ba (2 at 3.26, 2 at 3.29 and 2 at 3.31 Å) [octahedron]"}, "lowest_mixture_of_other_formulas": [{"formula": "Ba4Ag3Au", "space_group": "Pm", "share_of_atoms": 0.4, "formation_energy_eV_per_atom": -0.398, "structure_is_from": "OQMD"}, {"formula": "Ba4Ir", "space_group": "Cmmm", "share_of_atoms": 0.325, "formation_energy_eV_per_atom": -0.211, "structure_is_from": "OQMD"}, {"formula": "Ba2AgAu", "space_group": "Pmc2_1", "share_of_atoms": 0.2, "formation_energy_eV_per_atom": -0.529, "structure_is_from": "OQMD"}, {"formula": "Ba8Ir7", "space_group": "P-6m2", "share_of_atoms": 0.075, "formation_energy_eV_per_atom": -0.312, "structure_is_from": "our own calculations"}], "energy_above_that_mixture_meV_per_atom": 19}, "notes_on_the_results": {"notes": ["No lower state came from starting with parallel spins. The first, coarse run had moments, which died in the relaxation."]}, "run_times": {"relaxation_and_ground_state": ["The learned potential PET-MAD, first guess at the structure, which DFT may not use (20 atoms): 14 s on 4 vCPUs (Intel Xeon).", "Our DFT code, r²SCAN single point (20 atoms, 12 k-points, spin-polarised): 80 s on 4 vCPUs (Intel Xeon).", "Our DFT code, r²SCAN single point, 3 runs (20 atoms, 48 k-points, light settings): from 17 s to 56 s (spin-polarised) on 16 vCPUs (Intel Xeon), summing to 1.8 min.", "Our DFT code, r²SCAN relaxation, 2 runs (20 atoms): 63 s (120 k-points, 2 steps) and 3.2 min (60 k-points, spin-polarised, 6 steps) on 16 vCPUs (Intel Xeon).", "Our DFT code, r²SCAN single point with band energies (20 atoms, 60 k-points, bands at 100 k-points): 76 s on 16 vCPUs (Intel Xeon).", "Our DFT code, r²SCAN single point with density of states (20 atoms, 24 k-points, 192-point k-mesh for the density of states): 35 s on 16 vCPUs (Intel Xeon).", "Our DFT code, r²SCAN+SOC single point with density of states (20 atoms, 24 k-points, 192-point k-mesh for the density of states): 2.3 min on 16 vCPUs (Intel Xeon).", "Together these used 2.8 vCPU-hours."]}}